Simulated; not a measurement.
{"formula": "Ba2Sr3Ge4", "space_group": "P2_1/c", "property": "plasma frequency and Fermi velocity", "method": {"name": "r²SCAN", "program": "The DFT code and BoltzTraP2 26.3.1", "known_error": "In our tests on 28 metals, its plasma frequencies missed the measured ones by 13% in the median and were mostly too high, most of all in the magnets Fe and FeSn, at 1.7 and 2.6 times the measured."}, "notes": ["BoltzTraP2 interpolated the bands from 287 irreducible k-points. The sums over the Fermi surface are at 300 K, without spin–orbit coupling. The plasma frequency is Drude's, unscreened. All electrons are taken to have one mean free path λ, which isn't calculated. Correlations that make electrons heavier are left out.", "These are the figures of the magnetic order that is given, and can change much with that order."], "caution": "The crystal's structure or ground state is in some doubt; see the notes after the results.", "values": {"plasma_frequency_eV": 0.92, "rms_fermi_velocity_1e5_m_per_s": 1.39, "resistivity_times_mean_free_path_1e-16_ohm_m2": 88.1, "lowest_plasma_frequency_eV": 0.72, "highest_plasma_frequency_eV": 1.14, "resistivity_times_mean_free_path_along_best_axis_1e-16_ohm_m2": 60.4, "resistivity_times_mean_free_path_along_worst_axis_1e-16_ohm_m2": 128, "spin_polarisation_of_current_percent": 1}, "structure": {"cell": {"a": 8.755, "b": 8.502, "c": 8.243, "beta": 103.89}, "sites": [["Ba", "4e", 0.2984, 0.1778, 0.4041], ["Sr", "2a", 0, 0, 0], ["Sr", "4e", 0.2591, 0.6781, 0.244], ["Ge", "4e", 0.0021, 0.6072, 0.8926], ["Ge", "4e", 0.4241, 0.5272, 0.6066]], "relaxed_in": "r²SCAN", "starting_structure": "a calculated one from the Alexandria database"}, "ground_state": {"method": "r²SCAN", "program": "dft", "energy_above_hull_meV_per_atom": 17, "magnetic_order": "ferromagnetic", "kind_of_order_is_decided_in_this_method": false}, "notes_on_the_results": {"notes": ["The plasma frequency is 1.14 eV at 2° from [10−1], 0.85 along b and 0.72 at 2° from [101], with a root mean square of 0.92.", "The resistivity times λ is 60.4 × 10⁻¹⁶ Ω m² at 3° from [10−1], 103 along b and 128 along [101], with a harmonic mean of 88.1.", "The mean plasma frequency is 0.65 eV for the majority spin and 0.65 eV for the minority spin, which add in squares. In these sums the two spins have 0.23 and 0.32 states per eV and atom, with root-mean-square velocities of 1.53 and 1.28 × 10⁵ m/s. With one relaxation time, the current's spin polarisation is 1%, in favour of the majority spin.", "The remaining notes are on the crystal's structure and ground state.", "The magnetic order is undecided, since a rougher run with opposed spins, which are slight within the atomic spheres, ended near or below parallel spins and wasn't followed up. DFT often gives a metal weak moments that the real one lacks, so this one's may not be real."]}, "run_times": {"this_property": ["r²SCAN single point with band energies, 5 runs (18 atoms, 150 k-points, spin-polarised): from 90 s (bands at 109 k-points) to 2.2 min (bands at 320 k-points) on 16 vCPUs, summing to 9.4 min.", "BoltzTraP2, band interpolation and Boltzmann transport, 3 runs (18 atoms): from 3 s (14 bands, 44 irreducible k-points) to 4 s (15 bands, 287 irreducible k-points) on 4 vCPUs (AMD EPYC), summing to 11 s.", "Together these used 2.5 vCPU-hours."]}}